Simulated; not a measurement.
{"formula": "Ce4Y11S22", "space_group": "C2/m", "property": "a calculation that gave no result", "of": {"calculation": "a calculation under pressure"}, "method": {"name": "a calculation under pressure, for the crystal as relaxed in r²SCAN", "program": "The DFT code for the ground state"}, "notes": ["The remaining notes are on the crystal's structure and ground state.", "r²SCAN leaves the 4f electron of trivalent Ce at the Fermi level, which can make an insulator a metal. A partly filled 4f shell has several states in r²SCAN, and a calculation can end in one that is up to 0.1 eV per atom above the lowest.", "r²SCAN can give a metal moments that are too large, or that the real one lacks, and can choose the wrong order."], "caution": "The crystal's structure or ground state is in some doubt; see the notes after the results.", "structure": {"cell": {"a": 39.374, "b": 3.978, "c": 11.402, "beta": 91.72}, "sites": [["Ce", "4i", 0.1049, 0, 0.0101], ["Ce", "4i", 0.3676, 0, 0.3488], ["Y", "2a", 0, 0, 0], ["Y", "4i", 0.0703, 0, 0.3586], ["Y", "4i", 0.2023, 0, 0.9413], ["Y", "4i", 0.2645, 0, 0.3527], ["Y", "4i", 0.3418, 0, 0.6994], ["Y", "4i", 0.4616, 0, 0.2709], ["S", "4i", 0.0078, 0, 0.241], ["S", "4i", 0.0879, 0, 0.7526], ["S", "4i", 0.1355, 0, 0.452], ["S", "4i", 0.1684, 0, 0.1493], ["S", "4i", 0.1884, 0, 0.6905], ["S", "4i", 0.2552, 0, 0.1196], ["S", "4i", 0.2796, 0, 0.5916], ["S", "4i", 0.3507, 0, 0.0929], ["S", "4i", 0.4068, 0, 0.7897], ["S", "4i", 0.4425, 0, 0.4925], ["S", "4i", 0.4531, 0, 0.0311]], "relaxed_in": "r²SCAN", "starting_structure": "a calculated one from the Materials Project"}, "ground_state": {"method": "r²SCAN", "program": "dft", "energy_above_hull_meV_per_atom": 0, "magnetic_order": "antiferromagnetic", "kind_of_order_is_decided_in_this_method": false}, "notes_on_the_results": {"notes": ["A strained cell's calculation didn't finish.", "The remaining notes are on the crystal's structure and ground state.", "The magnetic order is undecided, since the lowest states are too close to rank with confidence.", "The ground state's Fermi level lies about 0.8 eV above a gap of about 0.9 eV, with 5 electrons between them for every 37 atoms."]}, "run_times": {"this_calculation": ["r²SCAN relaxation in a fixed cell, with its SCF unconverged, 6 runs (74 atoms, 60 k-points, spin-polarised): 1.7 to 2.7 h each on 32 vCPUs (Intel Xeon), summing to 12 h.", "r²SCAN relaxation in a fixed cell, out of memory, 5 runs (74 atoms, 60 k-points, spin-polarised): 5 to 9 s each on 32 vCPUs (Intel Xeon), summing to 34 s.", "Together these used 392 vCPU-hours."]}}